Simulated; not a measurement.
{"formula": "Co3InSnS2", "space_group": "R-3m", "property": "quasiparticle band gap", "method": {"name": "G₀W₀ from HSE06 with the DFT code's correction for the incomplete basis, without phonons or spin–orbit coupling, but for the values that name the coupling", "program": "The DFT code, with the basis correction from", "known_error": "In our tests on 5 compounds of Fe, Co or Ni, G₀W₀ from HSE06 with the basis correction and the self-energy's diagonal alone missed 4 measured band gaps by 0.8 eV on average (by 83% in the median) and by 1.8 at worst, and was always too wide. It lay 0.32 eV above one measured optical gap (119%), which an exciton can lower. Spin–orbit coupling was left out of those tests."}, "notes": ["If the gap lies between d levels of Co, it is among the least sure in GW, and can change by over 0.5 eV with the functional that GW starts from.", "For the gap with spin–orbit coupling, each band edge is moved as the coupling moves it in r²SCAN.", "Coordinates of k are in the reciprocal axes of the conventional cell.", "The remaining notes are on the crystal's structure and ground state.", "r²SCAN puts the magnetic metals Cr, Fe and Co too low in energy beside many of their compounds, so this crystal's energy above the hull may be too high."], "structure": {"cell": {"a": 5.252, "c": 13.528}, "sites": [["Co", "9d", 0.5, 0, 0.5], ["In", "3a", 0, 0, 0], ["Sn", "3b", 0, 0, 0.5], ["S", "6c", 0, 0, 0.279]], "relaxed_in": "r²SCAN", "starting_structure": "a calculated one from the Materials Project"}, "values": {"band_gap_eV": 0.62, "gap_type": "indirect", "valence_top_at": "zone-boundary point k = (0.5, 0, 0.5)", "conduction_bottom_at": "zone-boundary point k = (0, 0.5, 1)", "least_direct_gap_eV": 0.96, "least_direct_gap_at": "zone-boundary point k = (0, 0, 1.5)", "numerical_error_eV": 0.25, "quasiparticle_weight_at_valence_top": 0.74, "quasiparticle_weight_at_conduction_bottom": 0.69, "gap_between_the_same_states_in_HSE06_eV": 0.72, "gap_between_the_same_states_with_bare_exchange_eV": 4.9, "band_gap_with_spin_orbit_eV": 0.61, "least_direct_gap_with_spin_orbit_eV": 0.84}, "ground_state": {"method": "r²SCAN", "program": "dft", "energy_above_hull_meV_per_atom": 34, "band_gap_eV": 0.25, "band_gap_with_spin_orbit_eV": 0.25, "magnetic_order": "none"}, "notes_on_the_results": {"notes": ["On 128 k-points, with the screening and the empty bands cut off at 100 eV, G₀W₀'s gap is an unconverged 0.96 eV between the final edge states. Extrapolating the mesh, from 64 and 128 points, changes that by 0.00 eV. The DFT code's own correction for the incomplete basis, taken from two further runs on that finer mesh, one without it and one with it and with the program's own choice of bands and screening cutoff, changes it by −0.34 eV. The numerical error is about ±0.25 eV, mostly from the basis. The basis's share of that error isn't measured for this crystal, but is taken as 40% of the correction, and at least 0.25 eV.", "The compact d levels of Co converge very slowly with the basis in GW, so where they form a band edge, the gap rests on the DFT code's correction for that basis, and may be off by a few tenths of an eV. Its accuracy isn't established for Co, where the error may be larger.", "Spin–orbit coupling changes r²SCAN's gap by under 0.02 eV.", "As is usual, this G₀W₀ takes only the self-energy's diagonal, and linearises the quasiparticle equation. The weights Z are from the runs without the basis correction.", "The DFT code gives the quasiparticle levels and their correction for the basis, and our own scripts extrapolate them in k-points and interpolate them onto a denser mesh of k-points."]}, "run_times": {"this_property": ["G₀W₀@HSE06 quasiparticle energies with their ground state (7 atoms, 4×4×4 k-mesh, 290 bands, 100 eV screening cutoff): 85 s on 4 vCPUs (Intel Xeon).", "G₀W₀@HSE06 quasiparticle energies with their ground state (7 atoms, 128 k-points, 290 bands, 100 eV screening cutoff): 30 s on 16 vCPUs (Intel Xeon).", "r²SCAN single point with band energies, 2 runs (7 atoms, 6×6×6 k-mesh): 5 s (bands at 21 k-points) and 9 s (bands at 1 k-point) on 4 vCPUs (AMD EPYC).", "G₀W₀@HSE06 quasiparticle energies without the basis correction, with their ground state (7 atoms, 128 k-points, 290 bands, 100 eV screening cutoff): 60 s on 16 vCPUs (Intel Xeon).", "G₀W₀@HSE06 quasiparticle energies with the basis correction, with their ground state (7 atoms, 128 k-points, 208 bands, 100 eV screening cutoff): 62 s on 16 vCPUs (Intel Xeon).", "r²SCAN+SOC single point with band energies (7 atoms, 5×5×5 k-mesh, with a search for the band edges over many further k-points): 8 s on 16 vCPUs (Intel Xeon).", "Together these used 49 vCPU-minutes."]}}